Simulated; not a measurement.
{"material": "Si₀.₀₆₂₅Ge₀.₉₃₇₅/Si₀.₃₄₃₇₅Ge₀.₆₅₆₂₅ on Ge(001)", "family": "junctions of silicon, germanium and tin", "design": {"substrate": "Ge", "face": "001", "first": "Si0.0625Ge0.9375", "second": "Si0.34375Ge0.65625"}, "junction": "Si₀.₀₆₂₅Ge₀.₉₃₇₅/Si₀.₃₄₃₇₅Ge₀.₆₅₆₂₅ on Ge(001)", "substrate": "Ge", "face": "001", "method": "VASP. Each layer is strained to the substrate's lattice and relaxed in r²SCAN+rVV10. Its band edges are HSE06's, plus the shift that spin–orbit coupling gives the valence edge in r²SCAN. A superlattice of the two, relaxed in r²SCAN, lines them up. An alloy's conduction edge is the centre of its lowest unfolded valley. Its valence edge comes from the centre of its cell's three top levels, split again by the standard three-band formula, with its parents' calculated splitting under this strain and the cell's own strength of spin–orbit coupling.", "check_against_measurements": {"summary": "Against 19 measured junctions on (001), the barrier for holes missed by 0.10 eV on average, which passed narrowly. Most were measured by only one laboratory each, 17 have pure silicon as one side, and only three differ in tin, by up to 10%. The four barriers for electrons all join silicon to alloys with at most 35% germanium, so those in germanium-rich or tin alloys are unchecked, as are junctions of germanium with its tin alloys, the (110) face and the gaps.", "properties": {"barrier for holes": {"bar": "met", "least_change_taken_as_resolved": "0.2 eV"}, "barrier for electrons": {"bar": "missed, with only four measured junctions against the six needed, though those were 0.05 eV off on average", "least_change_taken_as_resolved": "0.2 eV"}}}, "limits": "The atoms are at rest and the interfaces abrupt. Each layer is taken as coherent and uniform, whether or not it could be grown so. This method's gaps are mostly too small, by up to about 0.3 eV in cubic III–V compounds, 0.5 in cubic II–VI ones and 0.9 in ZnO, so it can close a narrow gap that is really open. Against the centre of the top levels in cells of 256 atoms, in r²SCAN without spin–orbit coupling, an alloy's valence edge was mostly within 0.04 eV, but up to 0.12 too low in alloys of very unlike anions, whose highest, partly localised level lay up to 0.18 above it. The small cell also mixes the valleys, so the conduction edge can lie 0.3 eV above the cell's lowest level, and is then uncertain by about 0.1.", "definition": "A barrier is the step in energy that a carrier meets in passing from the first layer into the second, as the mean of the superlattice's two interfaces. For electrons it is the second layer's conduction edge less the first's, and for holes the first layer's valence edge less the second's.", "barriers_eV": {"HSE06": {"electrons": -0.183, "holes": 0.113}, "HSE06 with spin–orbit coupling": {"electrons": -0.183, "holes": 0.16}}, "alignment_as_calculated": "of type II, with electrons in the second layer and holes in the first, whose edges lie 0.58 eV apart, though its smaller barrier is near enough to zero for the method's error to change the type", "first_layer": {"material": "Si0.0625Ge0.9375", "cell": "one special quasirandom structure of 32 atoms", "unstrained_a_by_Vegards_law_A": 5.637, "mean_strain_in_plane_percent": 0.23, "strain_along_growth_axis_percent": -0.19, "mean_tensile_stress_in_plane_GPa": 0.4, "mean_bond_lengths_A": {"Ge–Ge": 2.448, "Si–Ge": 2.409}, "band_gap_eV": {"HSE06": 0.842, "HSE06 with spin–orbit coupling": 0.76}, "HSE06_valleys_above_conduction_edge_eV": {"L": [0.0, 0.0, 0.0, 0.0], "Δ": [0.2, 0.2, 0.15], "Γ": [0.19], "X": [0.38, 0.34, 0.31]}, "splitting_of_top_two_valence_bands_from_its_parents_under_this_strain_eV": 0.021, "small_cells_own_highest_level_above_the_valence_edge_eV": 0.001, "structure_before_relaxing": {"cell_A": [[7.99, 0.0, 0.0], [0.0, 7.99, 0.0], [0.0, 0.0, 11.25]], "symbols": ["Ge", "Si", "Ge", "Ge", "Ge", "Ge", "Ge", "Ge", "Ge", "Ge", "Ge", "Ge", "Ge", "Ge", "Ge", "Ge", "Ge", "Ge", "Ge", "Ge", "Ge", "Ge", "Ge", "Si", "Ge", "Ge", "Ge", "Ge", "Ge", "Ge", "Ge", "Ge"], "positions_A": [[0.0, 0.0, 0.703], [1.998, 0.0, 2.109], [1.998, 1.998, 3.516], [0.0, 1.998, 4.922], [0.0, 0.0, 6.328], [1.998, 0.0, 7.734], [1.998, 1.998, 9.14], [0.0, 1.998, 10.547], [0.0, 3.995, 0.703], [1.998, 3.995, 2.109], [1.998, 5.993, 3.516], [0.0, 5.993, 4.922], [0.0, 3.995, 6.328], [1.998, 3.995, 7.734], [1.998, 5.993, 9.14], [0.0, 5.993, 10.547], [3.995, 0.0, 0.703], [5.993, 0.0, 2.109], [5.993, 1.998, 3.516], [3.995, 1.998, 4.922], [3.995, 0.0, 6.328], [5.993, 0.0, 7.734], [5.993, 1.998, 9.14], [3.995, 1.998, 10.547], [3.995, 3.995, 0.703], [5.993, 3.995, 2.109], [5.993, 5.993, 3.516], [3.995, 5.993, 4.922], [3.995, 3.995, 6.328], [5.993, 3.995, 7.734], [5.993, 5.993, 9.14], [3.995, 5.993, 10.547]]}, "structure_after_relaxing": {"cell_A": [[7.99, 0.0, 0.0], [0.0, 7.99, 0.0], [0.0, 0.0, 11.253]], "symbols": ["Ge", "Si", "Ge", "Ge", "Ge", "Ge", "Ge", "Ge", "Ge", "Ge", "Ge", "Ge", "Ge", "Ge", "Ge", "Ge", "Ge", "Ge", "Ge", "Ge", "Ge", "Ge", "Ge", "Si", "Ge", "Ge", "Ge", "Ge", "Ge", "Ge", "Ge", "Ge"], "positions_A": [[0.028, 0.001, 0.727], [2.002, 0.004, 2.103], [1.998, 1.969, 3.493], [0.005, 1.994, 4.917], [0.0, 0.005, 6.336], [2.002, 0.005, 7.743], [2.026, 1.998, 9.167], [0.004, 1.993, 10.556], [0.0, 3.995, 0.703], [2.002, 3.991, 2.103], [2.003, 6.021, 3.486], [0.005, 5.997, 4.917], [0.004, 3.991, 6.33], [2.002, 3.99, 7.743], [1.998, 5.993, 9.143], [0.004, 5.998, 10.556], [3.967, 0.028, 0.703], [5.988, 0.004, 2.104], [5.993, 1.997, 3.517], [3.99, 1.993, 4.917], [3.995, 0.0, 6.33], [5.989, 0.005, 7.743], [5.965, 1.993, 9.173], [3.991, 1.993, 10.557], [3.994, 3.968, 0.68], [5.988, 3.991, 2.104], [5.989, 5.993, 3.511], [3.991, 5.997, 4.917], [3.991, 3.995, 6.324], [5.988, 3.99, 7.743], [5.992, 5.997, 9.149], [3.991, 5.997, 10.556]]}}, "second_layer": {"material": "Si0.34375Ge0.65625", "cell": "one special quasirandom structure of 32 atoms", "unstrained_a_by_Vegards_law_A": 5.575, "mean_strain_in_plane_percent": 1.35, "strain_along_growth_axis_percent": -1.18, "mean_tensile_stress_in_plane_GPa": 2.2, "mean_bond_lengths_A": {"Ge–Ge": 2.452, "Si–Ge": 2.415, "Si–Si": 2.376}, "band_gap_eV": {"HSE06": 0.772, "HSE06 with spin–orbit coupling": 0.737}, "HSE06_valleys_above_conduction_edge_eV": {"Δ": [0.27, 0.26, 0.0], "X": [0.38, 0.38, 0.14], "L": [0.29, 0.27, 0.27, 0.29], "Γ": [0.93]}, "splitting_of_top_two_valence_bands_from_its_parents_under_this_strain_eV": 0.14, "small_cells_own_highest_level_above_the_valence_edge_eV": -0.0, "structure_before_relaxing": {"cell_A": [[7.99, 0.0, 0.0], [0.0, 7.99, 0.0], [0.0, 0.0, 11.011]], "symbols": ["Ge", "Ge", "Ge", "Si", "Si", "Ge", "Ge", "Ge", "Ge", "Ge", "Si", "Ge", "Si", "Si", "Si", "Ge", "Ge", "Ge", "Ge", "Ge", "Si", "Si", "Ge", "Ge", "Ge", "Si", "Si", "Ge", "Ge", "Ge", "Si", "Ge"], "positions_A": [[0.0, 0.0, 0.688], [1.998, 0.0, 2.065], [1.998, 1.998, 3.441], [0.0, 1.998, 4.817], [0.0, 0.0, 6.194], [1.998, 0.0, 7.57], [1.998, 1.998, 8.946], [0.0, 1.998, 10.323], [0.0, 3.995, 0.688], [1.998, 3.995, 2.065], [1.998, 5.993, 3.441], [0.0, 5.993, 4.817], [0.0, 3.995, 6.194], [1.998, 3.995, 7.57], [1.998, 5.993, 8.946], [0.0, 5.993, 10.323], [3.995, 0.0, 0.688], [5.993, 0.0, 2.065], [5.993, 1.998, 3.441], [3.995, 1.998, 4.817], [3.995, 0.0, 6.194], [5.993, 0.0, 7.57], [5.993, 1.998, 8.946], [3.995, 1.998, 10.323], [3.995, 3.995, 0.688], [5.993, 3.995, 2.065], [5.993, 5.993, 3.441], [3.995, 5.993, 4.817], [3.995, 3.995, 6.194], [5.993, 3.995, 7.57], [5.993, 5.993, 8.946], [3.995, 5.993, 10.323]]}, "structure_after_relaxing": {"cell_A": [[7.99, 0.0, 0.0], [0.0, 7.99, 0.0], [0.0, 0.0, 11.018]], "symbols": ["Ge", "Ge", "Ge", "Si", "Si", "Ge", "Ge", "Ge", "Ge", "Ge", "Si", "Ge", "Si", "Si", "Si", "Ge", "Ge", "Ge", "Ge", "Ge", "Si", "Si", "Ge", "Ge", "Ge", "Si", "Si", "Ge", "Ge", "Ge", "Si", "Ge"], "positions_A": [[0.004, -0.017, 0.681], [1.989, -0.03, 2.094], [1.968, 1.989, 3.489], [-0.003, 2.0, 4.881], [-0.028, 0.01, 6.192], [1.994, -0.026, 7.542], [1.993, 2.025, 8.922], [-0.005, 1.999, 10.332], [-0.031, 4.015, 0.706], [1.994, 4.023, 2.1], [1.993, 5.999, 3.468], [-0.003, 5.989, 4.826], [0.025, 3.984, 6.198], [1.967, 4.021, 7.563], [1.989, 5.968, 8.911], [-0.005, 5.992, 10.27], [3.991, -0.014, 0.687], [6.001, -0.028, 2.093], [6.024, 2.025, 3.468], [4.0, 1.974, 4.861], [4.024, -0.016, 6.212], [5.997, -0.027, 7.54], [5.996, 1.967, 8.914], [3.999, 2.003, 10.327], [4.026, 4.01, 0.712], [5.997, 4.023, 2.1], [5.998, 5.968, 3.447], [4.0, 6.016, 4.803], [3.968, 4.011, 6.219], [6.023, 4.021, 7.562], [6.0, 6.02, 8.905], [3.999, 5.988, 10.265]]}}, "superlattice_before_relaxing": {"cell_A": [[7.99, 0.0, 0.0], [0.0, 7.99, 0.0], [0.0, 0.0, 33.406]], "symbols": ["Ge", "Si", "Ge", "Ge", "Ge", "Ge", "Ge", "Ge", "Ge", "Ge", "Ge", "Ge", "Ge", "Ge", "Ge", "Ge", "Ge", "Ge", "Ge", "Ge", "Ge", "Ge", "Ge", "Si", "Ge", "Ge", "Ge", "Ge", "Ge", "Ge", "Ge", "Ge", "Ge", "Si", "Ge", "Ge", "Ge", "Ge", "Ge", "Ge", "Ge", "Ge", "Ge", "Ge", "Ge", "Ge", "Ge", "Ge", "Ge", "Ge", "Ge", "Si", "Si", "Ge", "Ge", "Ge", "Ge", "Ge", "Si", "Ge", "Si", "Si", "Si", "Ge", "Ge", "Ge", "Ge", "Ge", "Si", "Si", "Ge", "Ge", "Ge", "Si", "Si", "Ge", "Ge", "Ge", "Si", "Ge", "Ge", "Ge", "Ge", "Si", "Ge", "Ge", "Si", "Ge", "Ge", "Ge", "Ge", "Ge", "Ge", "Si", "Si", "Ge"], "positions_A": [[0.028, 0.001, 0.727], [2.002, 0.004, 2.103], [1.998, 1.969, 3.493], [0.005, 1.994, 4.917], [0.0, 0.005, 6.336], [2.002, 0.005, 7.743], [2.026, 1.998, 9.167], [0.004, 1.993, 10.556], [0.0, 3.995, 0.703], [2.002, 3.991, 2.103], [2.003, 6.021, 3.486], [0.005, 5.997, 4.917], [0.004, 3.991, 6.33], [2.002, 3.99, 7.743], [1.998, 5.993, 9.143], [0.004, 5.998, 10.556], [3.967, 0.028, 0.703], [5.988, 0.004, 2.104], [5.993, 1.997, 3.517], [3.99, 1.993, 4.917], [3.995, 0.0, 6.33], [5.989, 0.005, 7.743], [5.965, 1.993, 9.173], [3.991, 1.993, 10.557], [3.994, 3.968, 0.68], [5.988, 3.991, 2.104], [5.989, 5.993, 3.511], [3.991, 5.997, 4.917], [3.991, 3.995, 6.324], [5.988, 3.99, 7.743], [5.992, 5.997, 9.149], [3.991, 5.997, 10.556], [0.028, 0.001, 11.98], [2.002, 0.004, 13.356], [1.998, 1.969, 14.746], [0.005, 1.994, 16.17], [0.0, 3.995, 11.956], [2.002, 3.991, 13.356], [2.003, 6.021, 14.739], [0.005, 5.997, 16.17], [3.967, 0.028, 11.956], [5.988, 0.004, 13.356], [5.993, 1.997, 14.77], [3.99, 1.993, 16.169], [3.994, 3.968, 11.933], [5.988, 3.991, 13.356], [5.989, 5.993, 14.764], [3.991, 5.997, 16.169], [0.004, 7.973, 17.56], [1.989, 7.961, 18.973], [1.968, 1.989, 20.369], [7.987, 2.0, 21.76], [7.962, 0.01, 23.071], [1.994, 7.964, 24.421], [1.993, 2.025, 25.801], [7.985, 1.999, 27.212], [7.959, 4.015, 17.586], [1.994, 4.023, 18.98], [1.993, 5.999, 20.347], [7.987, 5.989, 21.706], [0.025, 3.984, 23.077], [1.967, 4.021, 24.442], [1.989, 5.968, 25.791], [7.986, 5.992, 27.149], [3.991, 7.977, 17.567], [6.001, 7.962, 18.972], [6.024, 2.025, 20.347], [4.0, 1.974, 21.74], [4.024, 7.974, 23.091], [5.997, 7.963, 24.419], [5.996, 1.967, 25.793], [3.999, 2.003, 27.206], [4.026, 4.01, 17.591], [5.997, 4.023, 18.98], [5.998, 5.968, 20.326], [4.0, 6.016, 21.682], [3.968, 4.011, 23.098], [6.023, 4.021, 24.441], [6.0, 6.02, 25.784], [3.999, 5.988, 27.144], [0.004, 7.973, 28.578], [1.989, 7.961, 29.991], [1.968, 1.989, 31.387], [7.987, 2.0, 32.778], [7.959, 4.015, 28.604], [1.994, 4.023, 29.998], [1.993, 5.999, 31.365], [7.987, 5.989, 32.724], [3.991, 7.977, 28.585], [6.001, 7.962, 29.99], [6.024, 2.025, 31.365], [4.0, 1.974, 32.758], [4.026, 4.01, 28.609], [5.997, 4.023, 29.998], [5.998, 5.968, 31.344], [4.0, 6.016, 32.7]]}, "superlattice_after_relaxing": {"cell_A": [[7.99, 0.0, 0.0], [0.0, 7.99, 0.0], [0.0, 0.0, 33.406]], "symbols": ["Ge", "Si", "Ge", "Ge", "Ge", "Ge", "Ge", "Ge", "Ge", "Ge", "Ge", "Ge", "Ge", "Ge", "Ge", "Ge", "Ge", "Ge", "Ge", "Ge", "Ge", "Ge", "Ge", "Si", "Ge", "Ge", "Ge", "Ge", "Ge", "Ge", "Ge", "Ge", "Ge", "Si", "Ge", "Ge", "Ge", "Ge", "Ge", "Ge", "Ge", "Ge", "Ge", "Ge", "Ge", "Ge", "Ge", "Ge", "Ge", "Ge", "Ge", "Si", "Si", "Ge", "Ge", "Ge", "Ge", "Ge", "Si", "Ge", "Si", "Si", "Si", "Ge", "Ge", "Ge", "Ge", "Ge", "Si", "Si", "Ge", "Ge", "Ge", "Si", "Si", "Ge", "Ge", "Ge", "Si", "Ge", "Ge", "Ge", "Ge", "Si", "Ge", "Ge", "Si", "Ge", "Ge", "Ge", "Ge", "Ge", "Ge", "Si", "Si", "Ge"], "positions_A": [[0.022, 0.017, 0.712], [1.99, -0.003, 2.108], [1.996, 1.967, 3.496], [0.005, 1.991, 4.924], [0.001, 0.006, 6.346], [2.003, 0.005, 7.748], [2.027, 1.997, 9.17], [0.006, 1.992, 10.56], [0.0, 3.977, 0.698], [1.993, 3.996, 2.117], [1.994, 6.021, 3.499], [0.006, 5.998, 4.934], [0.006, 3.988, 6.338], [2.003, 3.989, 7.748], [1.999, 5.993, 9.146], [0.006, 5.998, 10.561], [3.972, -0.008, 0.736], [5.998, -0.003, 2.119], [5.995, 1.996, 3.523], [3.99, 1.992, 4.919], [3.995, -0.001, 6.334], [5.988, 0.005, 7.748], [5.965, 1.991, 9.178], [3.99, 1.992, 10.558], [3.994, 4.0, 0.718], [5.997, 3.996, 2.118], [5.997, 5.992, 3.526], [3.99, 5.997, 4.92], [3.99, 3.994, 6.326], [5.988, 3.989, 7.748], [5.992, 5.997, 9.154], [3.99, 5.998, 10.56], [0.03, 0.002, 11.986], [2.004, 0.007, 13.366], [2.0, 1.977, 14.757], [0.001, 2.001, 16.175], [0.001, 3.994, 11.958], [2.005, 3.988, 13.354], [2.008, 6.014, 14.737], [0.001, 5.991, 16.146], [3.965, 0.03, 11.959], [5.986, 0.007, 13.356], [5.991, 1.998, 14.773], [3.995, 1.999, 16.182], [3.995, 3.965, 11.931], [5.985, 3.988, 13.354], [5.983, 5.992, 14.753], [3.995, 5.993, 16.173], [-0.001, 7.98, 17.559], [1.986, 7.967, 18.978], [1.965, 1.988, 20.382], [7.986, 2.001, 21.768], [7.961, 0.009, 23.07], [1.994, 7.963, 24.416], [1.993, 2.027, 25.794], [7.984, 1.999, 27.204], [7.971, 4.008, 17.586], [1.992, 4.018, 18.996], [1.992, 6.001, 20.348], [7.987, 5.989, 21.705], [0.025, 3.986, 23.077], [1.967, 4.023, 24.438], [1.988, 5.968, 25.784], [7.985, 5.994, 27.14], [3.997, 7.988, 17.585], [6.005, 7.968, 18.984], [6.027, 2.029, 20.355], [4.001, 1.975, 21.744], [4.025, 7.973, 23.089], [5.997, 7.963, 24.415], [5.996, 1.966, 25.785], [4.0, 2.004, 27.197], [4.016, 4.0, 17.601], [5.999, 4.018, 18.975], [6.0, 5.965, 20.322], [4.001, 6.017, 21.679], [3.968, 4.013, 23.097], [6.023, 4.023, 24.438], [6.0, 6.022, 25.777], [3.999, 5.988, 27.132], [0.005, 7.972, 28.571], [1.992, 7.958, 29.983], [1.967, 1.998, 31.361], [7.99, 1.997, 32.742], [7.955, 4.016, 28.592], [1.994, 4.026, 29.975], [1.997, 5.99, 31.351], [7.99, 5.991, 32.699], [3.989, 7.975, 28.572], [5.997, 7.959, 29.974], [6.024, 2.018, 31.347], [3.996, 1.994, 32.735], [4.03, 4.013, 28.597], [5.996, 4.027, 29.992], [5.993, 5.975, 31.338], [3.995, 5.995, 32.698]]}, "run_times": ["r²SCAN+rVV10 relaxation of a strained layer in VASP, 2 runs (32 atoms): 1,752 to 2,108 s each on 16 vCPUs (AMD EPYC, Intel Xeon).", "r²SCAN and HSE06 levels of a strained layer in VASP, 2 runs (32 atoms): 2,561 to 4,046 s each on 16 vCPUs (AMD EPYC).", "r²SCAN levels of a strained layer, without and with spin–orbit coupling, in VASP, 2 runs (32 atoms): 534 to 776 s each on 16 vCPUs (AMD EPYC, Intel Xeon).", "r²SCAN relaxation of the superlattice in VASP (96 atoms): 1,073 s on 60 vCPUs (Intel Xeon)."]}